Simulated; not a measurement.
{"material": "amorphous Sb₂₁Ge₁₀Te₅₉Se₁₀", "family": "infrared chalcogenide glasses", "design": {"base": "Te", "second": "Se", "second_percent": 10, "third": "Ge", "third_percent": 10, "fourth": "Sb", "fourth_percent": 21}, "nominal_atomic_percent": {"Ge": 10.0, "Sb": 21.0, "Se": 10.0, "Te": 59.0}, "method": "A learned potential (a NEP) cooled 6 melts of about 100 atoms (starting temperature 1200 K) at 0.7 to 2.1 K/ps, under 0.3 GPa, and another, PET-MAD, annealed them. r²SCAN+rVV10 then relaxed each glass's atoms and volume at 0 K. The melts were cooled under a load, which was chosen to bring six trial glasses near their measured densities. So fast a quench leaves more disorder than a real glass has, and the composition may really crystallise or unmix. The cells were relaxed in r²SCAN+rVV10 at one k-point, without spin, first by VASP and then more tightly by our DFT code, which moved a cell's atoms by up to 1.14 Å. The density, the neighbours, the spectrum and HSE06's levels are our DFT code's, of the cells as it left them. The moduli, the formation energy and any dielectric constant are VASP's, of the cells as VASP had left them. A cell counts as relaxed if no force is over 0.15 eV/Å. A learned potential proposes how the ions follow a strain or a field, and directions in which it slides are pinned. That can leave one cell's modulus a fifth too high. The moduli are Voigt's averages, an upper bound. Neighbours are counted within 0.4 Å of the sum of their covalent radii but not across four-membered rings, and their means are over the atoms. The mean bond length averages each kind of bond's median. The formation energy is from the elements' crystals and molecules, whose runs had their own cutoff and k-meshes, with no correction. The electrons' responses are plain r²SCAN's. The spectrum is our DFT code's, of independent electrons on a 2×2×2 mesh, with the empty bands raised by HSE06's shift. Tauc's line is fitted where α is 100,000 to 400,000 per cm. The index is at 1550 nm, from that spectrum alone. The index leaves out the defects' absorption, below the Tauc gap or under 0.25 eV in r²SCAN. From that cut up to the foot of the range of Tauc's fit, or to 0.2 eV above the cut if that is higher, ε₂ is capped by a curve of Tauc's form, (1 − cut/E)², which is scaled to meet the spectrum there, so that ε₂ falls to zero with no step. That shape is a choice. The index's standard error holds the cut and the cap still. A nearly gapless cell's index can be a fifth from the others'. The gap between a cell's HSE06 levels is left out where its gap at Γ in r²SCAN+rVV10 is under 0.25 eV, as such a cell may have a lower state with spin. In plain r²SCAN the mean gap of the cells whose HSE06 gaps are given is 0.61 eV at Γ, but 0.42 eV on the spectrum's mesh, so a gap at Γ can overstate a cell's band gap.", "check_against_measurements": {"summary": "Against measurements on chalcogenide films and glasses, this method's mean error, and its root-mean-square error in a change, were: density 3% low and 4% (32 cases, and 1 with no value); Young's modulus 14% low and 20% (32 cases); index 7% high and 11% (18 cases); dielectric constant κ 4% high and 24% (8 cases, and 2 with no value); Tauc gap 22% low and 29% (27 cases). Over amorphous materials of all sorts, they were 1% high and 2% for 50 bond lengths, and 1% high and 13% for 53 coordination numbers. Between like materials the Tauc gap did no better than predicting no change. There were too few cases to judge dielectric constant κ. No formation energy or thermal conductivity was compared. The check didn't have the cap on the spectrum, or our DFT code's relaxation, spectra and levels, so the errors with those are untested.", "properties": {"density": {"bar": "met", "least_change_taken_as_resolved": "10%"}, "Young's modulus": {"bar": "missed, with an error in a change of 20%, against a bar of 13% and 44% for predicting no change", "least_change_taken_as_resolved": "22%"}, "refractive index": {"bar": "missed, with an error in a change of 11%, against a bar of 3.5% and 22% for predicting no change", "least_change_taken_as_resolved": "13%"}, "mean bond length": {"bar": "missed, with an error in a change of 2.7% among films, against a bar of 2% and 22% for predicting no change", "least_change_taken_as_resolved": "4%"}, "mean coordination number": {"bar": "missed, with an error in a change of 13% (15% among films), against a bar of 10% and 69% for predicting no change", "least_change_taken_as_resolved": "17%"}}, "failed": {"Tauc gap, between like materials": "an error in a change of 29%, against a bar of 9% and 24% for predicting no change"}}, "density_g_per_cm3": {"mean": 5.605, "standard_error": 0.03, "cells": 6}, "youngs_modulus_gpa": null, "refractive_index": {"mean": 4.495, "standard_error": 0.083, "cells": 6}, "tauc_gap_ev": {"mean": 0.716, "standard_error": 0.036, "cells": 6}, "mean_coordination": {"mean": 2.607, "standard_error": 0.018, "cells": 6}, "mean_bond_length_angstrom": {"mean": 2.775, "standard_error": 0.003, "cells": 6}, "formation_energy_ev_per_atom": {"mean": -0.0, "standard_error": 0.002, "cells": 6}, "reuss_lower_bound_on_youngs_modulus_gpa": null, "neighbours": {"Ge": {"Ge": {"number": 0.067, "median_distance_angstrom": 2.495}, "Sb": {"number": 0.033, "median_distance_angstrom": 2.726}, "Se": {"number": 1.033, "median_distance_angstrom": 2.398}, "Te": {"number": 2.633, "median_distance_angstrom": 2.63}}, "Sb": {"Se": {"number": 0.46, "median_distance_angstrom": 2.656}, "Te": {"number": 2.849, "median_distance_angstrom": 2.898}}, "Se": {"Ge": {"number": 1.033, "median_distance_angstrom": 2.398}, "Sb": {"number": 0.967, "median_distance_angstrom": 2.656}, "Te": {"number": 0.083, "median_distance_angstrom": 2.619}}, "Te": {"Ge": {"number": 0.446, "median_distance_angstrom": 2.63}, "Sb": {"number": 1.014, "median_distance_angstrom": 2.898}, "Te": {"number": 0.763, "median_distance_angstrom": 2.849}}}, "spectrum": {"note": "Near and below the gap it includes the defect states that so fast a quench leaves. There one cell's transition can dominate, and so coarse a mesh can exaggerate it.", "photon_energy_ev": [0.2, 0.7, 1.2, 1.7, 2.2, 2.7, 3.2, 3.7], "epsilon_2": [0.0, 3.463, 7.555, 14.713, 19.058, 18.796, 16.363, 13.462]}, "each_cells_hse06_gap_between_levels_at_gamma_ev": [0.927, null, 0.44, 0.913, 0.894, 1.153], "hse06_shift_of_the_spectrum_ev": 0.287, "each_cells_refractive_index": [4.596, 4.303, 4.743, 4.633, 4.463, 4.211], "notes_on_the_results": {"why_null": "Values of youngs_modulus_gpa and reuss_lower_bound_on_youngs_modulus_gpa that aren't known to be sound are left out.", "remarks": ["1 of the 6 melts showed Bragg peaks at first, and ended amorphous only when cooled again, faster.", "Cell 1 gave no response to a field. As VASP had left it, its Born charges missed their sum rule by over 0.1 e an atom, as a stalled run's can, and it is left out.", "Cell 2 gave no response to a field. As VASP had left it, its gap in r²SCAN is under 0.25 eV, which is too narrow for a finite field.", "Cell 3 gave no response to a field. As VASP had left it, its gap in r²SCAN is under 0.25 eV, which is too narrow for a finite field.", "Cell 4 gave no response to a field. As VASP had left it, its electrons didn't converge along every axis, and its response is left out.", "HSE06's highest filled and lowest empty levels at Γ may be a defect's.", "HSE06's shift is how much further apart it puts the six levels on each side of the gap, on average, than r²SCAN does.", "Tauc's line is fitted to the cells' mean r²SCAN spectrum of independent electrons, raised by HSE06's shift, where α is 100,000 to 400,000 cm⁻¹.", "The cells that have a spectrum have a mean density of 5.605 g/cm³.", "These cells' mean spectrum absorbs at the index's wavelength (α is about 30,000 cm⁻¹, before any cap), so that figure is the real part.", "The index depends on the place and the shape of its cut. With a linear ramp from 0.2 eV below the cut to 0.2 eV above it, in place of the cap, it would be 4.514."]}, "run_times": ["melt and quench on a learned NEP in LAMMPS, and an anneal on PET-MAD-S 1.6, 6 runs (98 to 102 atoms): 907 to 1,454 s each on 4 vCPUs (AMD EPYC).", "r²SCAN+rVV10 relaxation in our DFT code, 6 runs (98 to 102 atoms): 89 to 369 s each on 8 vCPUs (AMD EPYC).", "r²SCAN optical spectrum and HSE06 levels in our DFT code, 6 runs (98 to 102 atoms): 133 to 160 s each on 16 vCPUs (AMD EPYC)."]}